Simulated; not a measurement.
{"step": "Ir(hfac)(CO)2* → Ir(CF3C(O)CC(CF3)O)(CO)2* + H*", "covered_by": "C2H5*, 7 in the cell, or 4.3 a nm²", "abbreviations": {"hfac": "hexafluoroacetylacetonate, C5HO2F6"}, "face": "Ir(111)", "about": "Part of a network of reactions for the thermal atomic layer deposition of Ir on itself. The slab was cut from the crystal at rev-vdW-DF2's lattice (a = 3.859 Å), and is 11.1 Å thick, with its lowest 67% of atoms held. In rev-vdW-DF2's tests of this slab with Cl, CO and an adatom, a finer k-mesh than the energies' moved an energy of adsorption by up to 0.02 eV (1.0%), a wider cell (where the site was the same) by 0.05 eV (2.3%), and more held layers by 0.06 eV (2.9%), where the percentages are of those energies' mean size.", "method": "Plane-wave PAW DFT in our DFT code. rev-vdW-DF2 made the structures and vibrations, from starts that learned potentials proposed, and r²SCAN+rVV10, optB88-vdW and RPBE are single points on those structures. optB88-vdW is close kin to rev-vdW-DF2, so their agreement shows little. RPBE has no dispersion, so it binds large fragments too weakly, to the slab and to each other. A star marks what is adsorbed. Energies are electronic, with no zero-point energy unless they say so. PET-MAD ran with D3 dispersion. The slab is Ir150, with its lowest 100 atoms held, in a cell of 1.61 nm² by 30 Å, with a dipole correction. Its k-mesh is 2×2 shifted for structures and 3×3 shifted for energies, which are extrapolated from a Gaussian smearing of 0.2 eV. Each energy had a search for lower electronic states. rev-vdW-DF2's also tested for a magnet, and the other methods have spin only where it found one. In a bond or a structure the slab's atoms are marked (s) and the layer's (l), and z is from the slab's highest atom under the layer alone. Atoms count as bonded within 1.22 times the sum of their covalent radii plus 0.1 Å, and hollows of different stacking aren't told apart. Wavenumbers are with the slab held still, so by the reduced mass the stretch of a bond to one of its atoms is too low, by up to about half where that atom is much the lighter. The layer is held still too, so the stretch of a heavy atom's bond to one of its light atoms can be several times too low. The layer's copies are spectators, and whatever the equation names is added to them. Every structure has that same count, which stay whole on the slab but are arranged anew, and its energy is taken against the layer alone, as its own search arranged it, which needn't be the lowest way. What is added can squeeze the spectators into the rest of a small cell, which can cost more than on a wide face at this coverage. Only a metal atom that is added, bare or in a complex, may bond to spectators, and not if one of its ligands is their like. Any other bond to one counts as another species, and so as another step. Whether such a layer would form, or last at a process's temperature, isn't tested here. Each reactant and product is at its lowest found, in a cell of its own with the whole layer. But Ir(hfac)(CO)2* was sought by landing the free molecule, so a lower form may lie behind a barrier. A path may pass through such a form, and the values still count from the given one.", "the_layer_alone_in_rev-vdW-DF2": {"copies_by_their_bonds": {"C to 1 Ir": 7}}, "search": "The learned potential PET-MAD began 18 scans and 40 guesses with the bonds half made, tried tops in 64 further arrangements of the spectators, and refined the lowest. DFT tried 1 of its lowest paths, and a lower one may exist. Moves between sites, of the spectators too, are taken to be faster than the step.", "known_errors": ["Against 15 barriers of small molecules on Ru, Rh, Ir and NiAl, derived from measurements (three are those of functionals that match molecular beams, one of them RPBE), the mean absolute error was 0.41 eV (46% of the mean size) in rev-vdW-DF2, 0.50 (55%) in r²SCAN+rVV10, 0.35 (39%) in optB88-vdW and 0.16 (18%) in RPBE. On average rev-vdW-DF2 put the 7 from the gas 0.56 eV (77%) too low, the 5 splittings on the surface 0.29 eV (31%) too low and the 3 recombinations 0.28 eV (22%) too high. In rev-vdW-DF2, 29 differences between them of over 0.2 eV (0.87 on average) were 58% off, and 86% had the right sign. So rev-vdW-DF2 missed our pass mark (0.2 eV and 25%, with differences under 50% off and 85% right in sign). RPBE met it. Trends between faces are barely tested. No measured case had a halogen, a precursor or a large ligand, or was on Mo or a silicide.", "In all 26 whole reactions that were checked against tabulated enthalpies (of metal halides, carbonyls and RuO₄), all four methods put the way from the gaseous precursor to the film too far uphill, by a mean 1.6 to 1.9 eV a molecule (47% to 57% of the mean size). Their spread doesn't show this error, and how it's shared among the steps is unknown.", "That check is of clean faces. Among spectators only two values were checked, water's binding among O on Ru and CO's barrier to burning among O on Rh (with 0.44 of a layer, against the measured 0.5), and the mean absolute error was 0.18 eV (20% of the mean size) in rev-vdW-DF2, 0.33 (37%) in r²SCAN+rVV10, 0.18 (21%) in optB88-vdW and 0.27 (30%) in RPBE. These are too few for a pass.", "A lower arrangement may exist. A fragment that is no step's reactant has seldom had such a start.", "Of 161 random states and tops on covered faces, a search twice as long from another seed found one lower by over 0.1 eV for 29 (18%), by 1.12 eV at most, and only a higher one for 25. It found one for 1 of the 2 that had none.", "In 14 random cases with no spin in the narrower cells, VASP's r²SCAN+rVV10 gave the saddles' heights over their two ends within 0.008 eV of this program's on average (1.0% of their mean size), and 0.04 eV at worst."], "outcome": "The top is a saddle that was converged on DFT's forces, with a negative curvature along its mode. DFT relaxations from its two sides gave the structures before and after it. Those could stop at 0.05 eV/Å, so either may be a shelf and no true minimum.", "top_above_the_reactants_eV": {"covered": {"rev-vdW-DF2": 1.55, "r²SCAN+rVV10": 1.43, "optB88-vdW": 1.76, "RPBE": 2.29, "range": "0.86 eV, 49% of their mean size (0.33 eV without RPBE)"}, "clean": {"rev-vdW-DF2": 1.06, "r²SCAN+rVV10": 1.05, "optB88-vdW": 1.18, "RPBE": 1.0}}, "top_above_the_free_molecule_eV": {"covered": {"rev-vdW-DF2": -0.22, "r²SCAN+rVV10": -1.03, "optB88-vdW": -0.09, "RPBE": 3.65, "range": "4.68 eV, 375% of their mean size (0.94 eV without RPBE)", "signs": "differ, but only by RPBE's"}, "clean": {"rev-vdW-DF2": -1.79, "r²SCAN+rVV10": -2.57, "optB88-vdW": -1.66, "RPBE": 0.93}}, "rise_of_the_top_from_the_clean_face_eV": {"rev-vdW-DF2": 1.57, "r²SCAN+rVV10": 1.54, "optB88-vdW": 1.57, "RPBE": 2.72, "range": "1.18 eV, 64% of their mean size (0.03 eV without RPBE)", "signs": "agree"}, "rates": {"about": "By transition-state theory, at kT/h over the highest in free energy of the top and the two sides, with no tunnelling, diffusion or count of equivalent paths. Where two fragments meet, a constant is per site, and is to be multiplied by both coverages. The adsorbate's atoms vibrate harmonically on a rigid slab, with imaginary modes and those under 50 cm⁻¹ raised to that, which understates the entropy of what is loosely bound. They leave out the layer's own vibrations and the entropy of its arrangements. The products apart have no energy here, so no rise to them is counted.", "°C": [200, 300, 400], "forward": {"rev-vdW-DF2_zero_point_change_to_the_top_eV": -0.23, "rev-vdW-DF2_prefactor_over_the_top_at_300_°C_per_s": "2.7e+12", "log10_rate_constant_per_s": {"rev-vdW-DF2": [-1.8, 0.8, 2.6], "r²SCAN+rVV10": [-0.4, 1.9, 3.5], "optB88-vdW": [-3.9, -1.0, 1.1], "RPBE": [-9.6, -5.7, -2.9], "range": [9.2, 7.6, 6.4], "range_without_RPBE": [3.5, 2.9, 2.4]}}, "from_the_gas": {"about": "Of an ideal gas that is trapped at every collision, and then either leaves or takes this step, on 15 sites a nm². It assumes a free way to where the path begins, which may be a ready hole in the layer, so the real chance may be orders of magnitude lower.", "collisions_per_site_and_s_at_10_Pa": [3800.0, 3400.0, 3200.0], "log10_chance_per_collision_if_the_way_in_is_free": {"rev-vdW-DF2": [-3.0, -3.6, -4.0], "r²SCAN+rVV10": [0.0, 0.0, 0.0], "optB88-vdW": [-4.3, -4.7, -4.9], "RPBE": [-44.2, -37.6, -33.0], "range": [44.2, 37.6, 33.0], "range_without_RPBE": [4.3, 4.7, 4.9]}}}, "in_rev-vdW-DF2": {"apart": {"Ir(hfac)(CO)2*": "Ir to 3 Ir; C to 1 Ir (×2)"}, "along_the_path": {"before": {"eV_against_the_top_on_the_structures_mesh": -0.33, "parting_C8–H9_Å": 1.12, "bonded": "Ir to 3 Ir; C to 1 Ir (×2); O to 1 Ir"}, "top": {"eV_against_the_top_on_the_structures_mesh": 0.0, "parting_C8–H9_Å": 1.5, "bonded": "Ir to 3 Ir; C to 1 Ir (×2); H to 1 Ir; O to 1 Ir"}, "after": {"eV_against_the_top_on_the_structures_mesh": -0.6, "parting_C8–H9_Å": 3.15, "bonded": "Ir to 3 Ir; C to 1 Ir (×2); H to 2 Ir; O to 1 Ir"}}, "at_the_top": {"bonds_to_the_slab_Å": {"Ir1–Ir(s)": [2.63, 2.67, 2.74], "C2–Ir(s)": [1.99], "C4–Ir(s)": [2.01], "H9–Ir(s)": [1.93], "O11–Ir(s)": [2.13]}, "own_bonds_Å": {"Ir1–C2": 2.0, "C2–O3": 1.19, "Ir1–C4": 2.01, "C4–O5": 1.19, "Ir1–O6": 2.19, "O6–C7": 1.28, "Ir1–C8": 2.15, "C7–C8": 1.42, "C8–C10": 1.4, "C10–O11": 1.27, "C10–C12": 1.55, "C12–F13": 1.35, "C12–F14": 1.36, "C12–F15": 1.35, "C7–C16": 1.53, "C16–F17": 1.35, "C16–F18": 1.35, "C16–F19": 1.36}, "bader_charge_e": -0.86, "bader_charges_e": {"Ir1": 0.55, "C2": 0.82, "O3": -1.09, "C4": 0.77, "O5": -1.09, "O6": -1.0, "C7": 0.79, "C8": -0.22, "C10": 0.8, "O11": -1.06, "C12": 1.76, "F13": -0.63, "F14": -0.62, "F15": -0.63, "C16": 1.77, "F17": -0.63, "F18": -0.61, "F19": -0.62}, "work_function_eV": {"the_layer_alone": 4.65, "with_it": 5.17}, "wavenumbers_cm-1": "1047i 37 50 53 68 77 86 91 110 114 120 129 138 148 164 176 209 221 234 242 273 278 325 360 402 423 447 450 453 463 494 499 506 509 534 544 569 644 684 697 700 743 791 898 969 1062 1069 1104 1120 1145 1158 1270 1349 1415 1504 1745 1763", "to_the_nearest_spectators_Å": ["O11–H(l) 2.31", "F13–H(l) 2.49", "C10–H(l) 2.49"], "structure_Å": "Ir1 0.00 0.00 2.08; C2 1.93 0.55 2.02; O3 2.72 0.53 2.91; C4 0.58 -1.92 1.95; O5 0.90 -2.75 2.74; O6 -0.95 -0.30 4.03; C7 -1.21 0.94 4.18; C8 -0.73 1.74 3.11; H9 -1.28 1.47 1.74; C10 -0.17 3.02 3.07; O11 0.23 3.63 2.03; C12 0.12 3.82 4.36; F13 1.33 4.41 4.31; F14 -0.81 4.80 4.53; F15 0.11 3.04 5.47; C16 -2.11 1.30 5.37; F17 -2.48 2.59 5.37; F18 -1.49 1.04 6.54; F19 -3.24 0.55 5.34; Ir(s) -1.20 0.89 -0.09; Ir(s) 0.26 -1.64 -0.01; Ir(s) 1.67 0.84 0.08; Ir(s) 0.23 3.24 -0.07; H(l) 2.39 2.96 2.50; H(l) 1.57 5.95 2.37; H(l) -2.11 4.36 2.29"}}, "notes": ["In RPBE the reactant lies above the free molecule at this structure, so barriers and rates from that state mean little there."], "doubts": ["The barrier to getting through the layer from the gas has no estimate here, and may be what limits this step."], "run_times": ["a search for a fragment's layers with the learned potential PET-MAD (262 atoms): 10,130 s on 16 vCPUs (Intel Xeon).", "anneals by molecular dynamics, and relaxations with a learned potential, and not DFT (199 atoms): 53 s on one shared H100.", "relaxations with a learned potential, and not DFT (199 atoms): 1 s on one shared H100.", "rev-vdW-DF2 relaxation of a slab in our DFT code, 4 runs (199 atoms): 305 to 368 s each on 16 vCPUs (AMD EPYC, Intel Xeon).", "a run of our DFT code that needed more memory, 2 runs (199 atoms): 443 to 668 s each on 16 vCPUs (Intel Xeon).", "rev-vdW-DF2 single point on a slab in our DFT code, with a search for lower electronic states, 3 runs (199 to 218 atoms): 697 to 1,303 s each on 32 vCPUs (AMD EPYC, Intel Xeon).", "a search for a fragment's poses with the learned potential PET-MAD (169 atoms): 2,943 s on 16 vCPUs (AMD EPYC).", "a search for a step's saddles with the learned potential PET-MAD, 2 runs (169 to 218 atoms): 837 to 4,430 s each on 16 vCPUs (AMD EPYC).", "a search for a fragment's poses among spectators with the learned potential PET-MAD (218 atoms): 4,091 s on 16 vCPUs (AMD EPYC).", "rev-vdW-DF2 search for a saddle and its ends in our DFT code, with the learned potential PET-MAD choosing the steps (218 atoms): 3,785 s on 16 vCPUs (Intel Xeon).", "r²SCAN+rVV10 single point on a slab in our DFT code, with a search for lower electronic states (199 atoms): 1,973 s on 16 vCPUs (Intel Xeon).", "optB88-vdW single point on a slab in our DFT code, with a search for lower electronic states (199 atoms): 220 s on 16 vCPUs (AMD EPYC).", "RPBE single point on a slab in our DFT code, with a search for lower electronic states (199 atoms): 227 s on 16 vCPUs (AMD EPYC).", "rev-vdW-DF2 single point on a slab in our DFT code, with a search for lower electronic states (199 atoms): 99 s on 16 vCPUs (AMD EPYC).", "r²SCAN+rVV10 single point on a slab in our DFT code, with a search for lower electronic states (218 atoms): 2,946 s on 32 vCPUs (Intel Xeon).", "optB88-vdW single point on a slab in our DFT code, with a search for lower electronic states (218 atoms): 368 s on 32 vCPUs (Intel Xeon).", "RPBE single point on a slab in our DFT code, with a search for lower electronic states (218 atoms): 120 s on 32 vCPUs (AMD EPYC).", "rev-vdW-DF2 force constants of an adsorbate by finite differences in our DFT code, 4 runs (218 atoms): 2,482 to 4,970 s each on 16 vCPUs (Intel Xeon)."]}